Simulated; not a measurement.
{"formula": "AgCrSnSe2S2", "space_group": "Imm2", "property": "band gap", "method": {"name": "HSE06, without phonons or spin–orbit coupling, but for the values that name the coupling", "program": "dft", "known_error": "In our tests on 44 magnetic insulators of 3d metals, HSE06 missed the measured gap, mostly an edge of absorption, by 0.7 eV on average, and was usually too wide."}, "notes": ["Whether the gap is direct is judged in the zone of the magnetic cell, which is twice as large as the crystal's primitive cell and folds its bands.", "HSE06 can open a false gap in a magnetic chalcogenide, pnictide or intermetallic compound of V, Cr, Fe, Co or Ni that is really a metal, or make a real gap far too wide: in one of our tests three times the measured one.", "That is with the moments along c, and is only an estimate, since a magnet's band edges may be other states in the two methods.", "The remaining notes are on the crystal's structure and ground state.", "r²SCAN can choose the wrong magnetic order, or give one to a crystal that really has none."], "values": {"band_gap_eV": 0.83, "gap_type": "direct", "least_direct_gap_eV": 0.83, "band_gap_with_spin_orbit_eV": 0.8}, "structure": {"cell": {"a": 7.512, "b": 7.753, "c": 10.698}, "sites": [["Ag", "2a", 0, 0, 0], ["Ag", "2b", 0, 0.5, 0.2834], ["Cr", "4c", 0.2411, 0, 0.3981], ["Sn", "4d", 0, 0.2444, 0.6402], ["Se", "4c", 0.2554, 0, 0.1595], ["Se", "4d", 0, 0.2854, 0.8897], ["S", "4c", 0.2367, 0, 0.6271], ["S", "4d", 0, 0.2139, 0.4013]], "relaxed_in": "r²SCAN", "starting_structure": "a calculated one from the Materials Project"}, "ground_state": {"method": "r²SCAN", "program": "dft", "energy_above_hull_meV_per_atom": 12, "band_gap_eV": 0.48, "band_gap_with_spin_orbit_eV": 0.46, "magnetic_order": "antiferromagnetic"}, "notes_on_the_results": {"notes": ["The gap with spin–orbit coupling is HSE06's, less the 0.03 eV that the coupling takes from the gap in r²SCAN on this structure."]}, "run_times": {"this_property": ["HSE06 single point with band energies (28 atoms, 18 k-points, bands at 6 k-points, spin-polarised): 2.0 min on 32 vCPUs (AMD EPYC).", "PBEsol+U single point, 6 runs (28 atoms, 4 k-points, spin-polarised): 12 to 27 s each on 4 vCPUs (AMD EPYC), summing to 2.2 min.", "PBEsol+U search for the lowest filling of the orbitals (28 atoms, 4 k-points, spin-polarised, light settings): 13 s on 4 vCPUs (AMD EPYC).", "HSE06 single point with band energies (28 atoms, 18 k-points, bands at 6 k-points, spin-polarised): 12 min on 32 vCPUs (AMD EPYC).", "Together these used 7.8 vCPU-hours."]}}